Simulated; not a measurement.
{"material": "amorphous SiO₂/largely crystalline HfO₂ with an oxide layer of 75% Ac and 25% Gd", "family": "dipole layers between amorphous silica and largely crystalline hafnia", "design": {"dopant": "Gd", "codopant": "Ac", "share": 75}, "added_cations_1e14_per_cm2": {"Ac": 5.44, "Gd": 1.81}, "method": "Learned potentials made this structure. NEP89 quenched the two films, and PET-MAD relaxed them, and then, with every mass set to 25 u, melted the middle of the stack at 5000 K, held it at 3200 K for 4.5 ps, cooled it to 1400 K in 9 ps and then to 100 K, and relaxed it. r²SCAN in VASP at 420 eV (PAW, Γ point, dipole correction) then relaxed it for up to 12 steps, towards 0.12 eV/Å. Atoms tagged 0 stayed where the potentials put them, and those tagged 2 moved as one body. A threshold shift is the vacuum step of a blank, which is the same stack with a layer of HfO₂, less this stack's. The learned potential is poor for open 4f shells, so it melted Y in place of Gd, and only the DFT relaxation tells the two apart. There Gd is trivalent, with its 4f electrons held in the core, so their levels are left out of the gap. Our DFT code has no PAW file of Eu, Gd or Yb with 4f in the core, so VASP calculated these cells. The undoped ones are our DFT code's.", "check_against_measurements": "This method missed its check: for six elements, differences between mean shifts were 0.32 V off, where 0.25 was allowed and predicting no change gives 0.44. That supports a large change's direction, and not its size. The other quantities are unchecked. No measured shift was compared for Ac. Measured with Gd alone, in other stacks: about −0.35 V from a cap of unknown dose, though +0.11 V without the gate's silicon overlayer (Caraveo-Frescas et al., Applied Physics Letters, 2012).", "limits": "There is no silicon channel, gate metal or fixed charge, and the layer was put at the interface by hand. The potentials have no explicit long-range electrostatics. PET-MAD's energies favour large dipoles more than r²SCAN's do, so it probably exaggerates differences between layers. The slab's free faces can set its gap. The melt's height is fixed by an assumed volume for each oxide, which the added thickness mostly repeats.", "note": "This is one small glass. Its step scatters from glass to glass by 0.6 to 1.2 V, depending on the layer, so only the mean of many is a prediction. A state's shares are of its weight inside VASP's PAW spheres, and another division would give other shares.", "zero_of_the_shifts": "The blank only adds HfO₂ to HfO₂, which should shift nothing, yet its vacuum step lies 0.26 ± 0.05 V from that of the stack with no layer, for an unknown cause. So the zero of these shifts is unsure by about that much, and those from the blank were mostly more negative than the measured ones.", "threshold_shift_of_all_cells_V": {"mean": -0.62, "standard_error": 0.065, "cells": 128, "mean_from_the_stack_with_no_layer": -0.355}, "r2SCAN": {"vacuum_step_hafnia_less_silica_eV": 0.097, "slab_gap_eV": 3.751, "highest_filled_state_shares": {"O": 0.94, "Si": 0.0, "Hf": 0.06, "Ac": 0.0, "Gd": 0.0}, "lowest_empty_state_shares": {"O": 0.39, "Si": 0.11, "Hf": 0.12, "Ac": 0.27, "Gd": 0.11}, "threshold_shift_V": -1.013, "largest_force_left_eV_per_angstrom": 0.106, "dopants": {"Ac": {"effective_coordination_number": 5.94, "oxygen_bond_angstrom": 2.548, "share_of_its_oxygens_on_Si": 0.61, "share_of_its_oxygens_on_Hf": 0.52}, "Gd": {"effective_coordination_number": 5.16, "oxygen_bond_angstrom": 2.276, "share_of_its_oxygens_on_Si": 0.75, "share_of_its_oxygens_on_Hf": 0.25}}, "Si_O_Si_bridges": 39, "oxygens_on_one_Si": 18, "O_O_bonds": 0}, "structure_from_the_learned_potentials": {"cell_angstrom": [10.5, 10.5, 30.0], "elements": "O O O O O O O O O O Si O O Si O Si O Si Si Si O O Si O Si Si O O O O O O O O O Si Si Si Si O O O O Si Si Si Si O O O O O O Si O Si Si Si O Si Si O O O Si O O O O O O O O O Hf O O Hf O O O O Hf Hf O Hf Hf O O O O O O O Hf Hf Hf O O O Hf O O O O Hf O O O O O Hf Hf O O O O Hf O O O Hf Hf O O Hf Hf O O O Hf O Hf O O Hf Hf O Hf O Hf O O O O Ac Ac O O Ac O O O O O O Ac O Ac Gd O Gd Ac O", "tags": "11111101011001100110110011000111111010000000110010101101010001010100000021221212222211112112111112211221111222121222221121212211222221111121221111111111111111111111", "positions_angstrom": [[0.924, 2.315, 11.734], [4.127, 8.346, 14.615], [8.605, 9.772, 10.437], [3.095, 9.639, 11.712], [1.205, 10.125, 13.542], [3.854, 1.632, 12.039], [4.453, 9.65, 6.899], [10.031, 4.006, 10.47], [8.537, 1.467, 6.451], [9.063, 6.233, 11.42], [3.422, 5.194, 11.574], [7.376, 3.233, 5.138], [0.946, 4.693, 7.14], [4.341, 2.806, 13.04], [5.511, 0.003, 10.656], [6.876, 3.673, 9.061], [5.668, 2.308, 6.663], [6.488, 0.86, 13.828], [4.353, 0.113, 11.86], [7.638, 4.477, 6.179], [7.517, 4.673, 10.162], [6.941, 2.118, 9.626], [7.037, 1.801, 5.923], [3.736, 7.984, 8.958], [1.019, 3.366, 10.561], [9.979, 10.108, 9.714], [4.227, 7.091, 6.552], [0.634, 2.072, 6.731], [2.06, 8.692, 7.033], [3.196, 3.307, 14.05], [3.22, 6.277, 12.746], [4.021, 5.814, 10.258], [7.559, 5.441, 16.414], [0.84, 2.538, 15.004], [0.574, 10.303, 10.961], [10.15, 5.696, 7.163], [1.468, 9.446, 12.058], [1.544, 3.213, 7.469], [5.978, 0.838, 9.31], [6.539, 0.26, 5.546], [0.088, 8.867, 8.865], [5.784, 6.479, 8.528], [7.687, 3.846, 7.677], [4.573, 2.698, 7.789], [3.677, 6.807, 14.296], [4.867, 7.076, 9.713], [0.469, 8.68, 7.283], [9.09, 5.178, 6.038], [5.791, 7.605, 10.93], [5.279, 3.87, 8.703], [5.375, 10.294, 13.117], [10.352, 9.984, 6.507], [1.945, 4.598, 11.252], [8.538, 4.384, 15.599], [9.738, 0.863, 8.638], [2.432, 2.523, 15.268], [5.798, 6.813, 6.921], [9.094, 5.277, 10.138], [4.536, 1.378, 8.745], [9.944, 0.983, 7.037], [3.575, 8.362, 7.369], [5.066, 5.998, 14.558], [6.461, 5.6, 6.092], [3.061, 1.047, 15.442], [6.073, 9.755, 6.762], [5.744, 2.345, 13.723], [9.519, 5.755, 8.657], [6.605, 8.215, 6.61], [3.15, 3.108, 7.128], [6.627, 10.364, 8.178], [1.504, 2.949, 9.057], [10.481, 7.232, 6.766], [4.564, 1.312, 23.045], [0.484, 5.338, 18.693], [1.061, 8.033, 24.434], [1.059, 9.287, 22.851], [3.977, 8.481, 19.826], [6.31, 5.448, 23.334], [7.736, 0.724, 12.814], [1.064, 6.561, 23.047], [6.31, 4.074, 24.804], [8.057, 9.289, 22.852], [9.811, 5.45, 23.334], [4.563, 2.781, 24.436], [9.238, 7.673, 19.371], [1.018, 4.916, 20.553], [9.853, 9.273, 18.23], [2.157, 6.796, 14.923], [8.061, 6.564, 23.044], [6.293, 5.589, 21.203], [3.608, 9.909, 17.216], [1.064, 4.035, 22.854], [9.808, 5.627, 21.248], [6.262, 0.345, 21.138], [2.555, 9.54, 18.863], [1.069, 1.113, 20.62], [4.648, 1.834, 20.813], [2.813, 1.634, 24.862], [2.811, 4.074, 24.813], [9.707, 0.916, 21.264], [8.042, 6.613, 20.728], [9.806, 1.635, 24.862], [2.813, 6.885, 24.862], [6.39, 2.815, 20.61], [8.29, 2.365, 18.703], [7.543, 0.976, 17.199], [2.704, 3.144, 16.745], [6.31, 9.325, 24.81], [8.062, 1.317, 23.036], [4.561, 6.563, 23.043], [2.878, 0.686, 21.254], [9.809, 0.199, 23.335], [4.612, 6.672, 20.558], [6.31, 6.882, 24.861], [9.811, 6.885, 24.86], [4.567, 9.288, 22.849], [4.558, 4.036, 22.853], [2.811, 0.199, 23.334], [0.677, 9.781, 19.767], [7.954, 10.418, 19.218], [1.06, 1.312, 23.051], [5.991, 9.545, 19.472], [4.563, 8.033, 24.434], [1.961, 1.07, 18.605], [2.811, 9.326, 24.803], [8.061, 2.783, 24.43], [3.816, 1.534, 17.605], [5.748, 1.986, 17.238], [8.061, 4.041, 22.848], [6.316, 1.632, 24.859], [8.06, 8.033, 24.435], [9.81, 4.076, 24.806], [6.313, 0.196, 23.334], [0.773, 3.01, 20.078], [3.995, 2.907, 19.276], [9.334, 6.193, 17.801], [7.937, 1.5, 20.537], [9.982, 4.887, 16.24], [1.061, 2.784, 24.439], [4.531, 0.463, 19.289], [2.812, 5.446, 23.339], [9.806, 9.326, 24.807], [9.034, 7.923, 16.809], [2.83, 5.656, 21.089], [1.222, 8.802, 17.452], [6.097, 4.134, 18.494], [6.588, 7.924, 15.776], [8.041, 5.443, 19.093], [7.421, 7.785, 13.487], [10.076, 1.414, 13.333], [8.613, 4.688, 13.994], [4.815, 6.042, 18.788], [8.371, 2.807, 15.971], [1.007, 7.926, 12.152], [6.934, 0.318, 15.256], [9.534, 0.416, 17.059], [0.454, 6.051, 13.284], [4.576, 4.115, 12.08], [0.174, 2.813, 17.585], [7.175, 9.154, 11.795], [6.498, 7.922, 20.431], [2.386, 9.338, 15.511], [6.809, 5.674, 12.676], [6.478, 9.58, 17.516]]}, "structure_after_r2SCAN": {"cell_angstrom": [10.5, 10.5, 30.0], "elements": "O O O O O O O O O O Si O O Si O Si O Si Si Si O O Si O Si Si O O O O O O O O O Si Si Si Si O O O O Si Si Si Si O O O O O O Si O Si Si Si O Si Si O O O Si O O O O O O O O O Hf O O Hf O O O O Hf Hf O Hf Hf O O O O O O O Hf Hf Hf O O O Hf O O O O Hf O O O O O Hf Hf O O O O Hf O O O Hf Hf O O Hf Hf O O O Hf O Hf O O Hf Hf O Hf O Hf O O O O Ac Ac O O Ac O O O O O O Ac O Ac Gd O Gd Ac O", "tags": "11111101011001100110110011000111111010000000110010101101010001010100000021221212222211112112111112211221111222121222221121212211222221111121221111111111111111111111", "positions_angstrom": [[0.821, 2.25, 11.688], [4.11, 8.258, 14.498], [8.461, 9.689, 10.244], [2.987, 9.648, 11.597], [1.116, 10.058, 13.49], [3.83, 1.622, 11.869], [4.453, 9.65, 6.899], [10.025, 4.068, 10.48], [8.537, 1.467, 6.451], [8.984, 6.324, 11.378], [3.389, 5.154, 11.475], [7.376, 3.233, 5.138], [0.946, 4.693, 7.14], [4.321, 2.782, 12.877], [5.462, -0.066, 10.586], [6.876, 3.673, 9.061], [5.668, 2.308, 6.663], [6.408, 0.81, 13.685], [4.274, 0.075, 11.76], [7.638, 4.477, 6.179], [7.511, 4.672, 10.15], [6.942, 2.117, 9.621], [7.037, 1.801, 5.923], [3.736, 7.984, 8.958], [0.97, 3.328, 10.56], [9.891, 10.076, 9.692], [4.227, 7.091, 6.552], [0.634, 2.072, 6.731], [2.06, 8.692, 7.033], [3.175, 3.291, 13.875], [3.246, 6.246, 12.636], [3.864, 5.75, 10.095], [7.532, 5.369, 16.084], [0.83, 2.538, 14.863], [0.399, 10.267, 10.982], [10.15, 5.696, 7.163], [1.376, 9.407, 12.005], [1.544, 3.213, 7.469], [5.978, 0.838, 9.31], [6.539, 0.26, 5.546], [0.088, 8.867, 8.865], [5.784, 6.479, 8.528], [7.687, 3.846, 7.677], [4.573, 2.698, 7.789], [3.644, 6.721, 14.207], [4.799, 7.002, 9.699], [0.469, 8.68, 7.283], [9.09, 5.178, 6.038], [5.681, 7.456, 10.961], [5.279, 3.87, 8.703], [5.254, 10.265, 13.046], [10.352, 9.984, 6.507], [1.922, 4.519, 11.257], [8.557, 4.299, 15.369], [9.738, 0.863, 8.638], [2.422, 2.49, 15.091], [5.798, 6.813, 6.921], [9.068, 5.322, 10.146], [4.536, 1.378, 8.745], [9.944, 0.983, 7.037], [3.575, 8.362, 7.369], [4.992, 5.877, 14.523], [6.461, 5.6, 6.092], [3.062, 1.016, 15.25], [6.073, 9.755, 6.762], [5.719, 2.324, 13.577], [9.519, 5.755, 8.657], [6.605, 8.215, 6.61], [3.15, 3.108, 7.128], [6.627, 10.364, 8.178], [1.504, 2.949, 9.057], [10.481, 7.232, 6.766], [4.471, 1.254, 22.755], [0.422, 5.348, 18.466], [0.969, 7.975, 24.144], [0.966, 9.229, 22.561], [3.928, 8.467, 19.612], [6.218, 5.39, 23.044], [7.628, 0.647, 12.642], [0.971, 6.503, 22.757], [6.217, 4.016, 24.514], [7.965, 9.231, 22.562], [9.718, 5.392, 23.044], [4.47, 2.723, 24.146], [9.195, 7.64, 19.17], [0.943, 4.908, 20.305], [9.8, 9.247, 18.05], [2.133, 6.716, 14.83], [7.968, 6.506, 22.754], [6.21, 5.54, 20.921], [3.529, 9.885, 17.065], [0.972, 3.977, 22.564], [9.708, 5.559, 20.984], [6.182, 0.306, 20.908], [2.484, 9.545, 18.712], [0.992, 1.121, 20.395], [4.567, 1.814, 20.576], [2.72, 1.576, 24.572], [2.718, 4.016, 24.523], [9.633, 0.903, 21.011], [7.967, 6.57, 20.453], [9.714, 1.577, 24.572], [2.72, 6.827, 24.572], [6.299, 2.748, 20.365], [8.231, 2.333, 18.502], [7.494, 0.924, 17.032], [2.702, 3.114, 16.563], [6.218, 9.267, 24.52], [7.969, 1.259, 22.746], [4.469, 6.505, 22.753], [2.792, 0.61, 20.983], [9.716, 0.141, 23.045], [4.549, 6.647, 20.292], [6.217, 6.824, 24.571], [9.718, 6.827, 24.57], [4.475, 9.23, 22.559], [4.466, 3.978, 22.563], [2.718, 0.141, 23.044], [0.597, 9.793, 19.572], [7.883, 10.383, 19.022], [0.968, 1.254, 22.761], [5.894, 9.522, 19.285], [4.47, 7.975, 24.144], [1.892, 1.061, 18.402], [2.719, 9.268, 24.513], [7.968, 2.725, 24.14], [3.765, 1.49, 17.4], [5.7, 1.923, 17.048], [7.969, 3.983, 22.558], [6.223, 1.574, 24.569], [7.968, 7.975, 24.145], [9.717, 4.018, 24.516], [6.221, 0.138, 23.044], [0.72, 3.014, 19.857], [3.922, 2.878, 19.06], [9.305, 6.188, 17.553], [7.862, 1.467, 20.308], [9.976, 4.888, 15.997], [0.968, 2.726, 24.149], [4.448, 0.441, 19.082], [2.719, 5.388, 23.049], [9.714, 9.268, 24.517], [8.995, 7.923, 16.621], [2.754, 5.644, 20.832], [1.164, 8.749, 17.326], [6.038, 4.1, 18.262], [6.448, 7.871, 15.686], [7.979, 5.453, 18.8], [7.36, 7.7, 13.461], [9.923, 1.379, 13.332], [8.692, 4.448, 13.741], [4.736, 6.049, 18.522], [8.407, 2.732, 15.777], [0.996, 7.866, 12.05], [6.912, 0.299, 15.102], [9.481, 0.368, 16.866], [0.428, 5.959, 13.22], [4.582, 4.092, 11.923], [0.148, 2.798, 17.377], [7.14, 9.015, 11.733], [6.428, 7.868, 20.164], [2.318, 9.245, 15.371], [6.762, 5.56, 12.703], [6.385, 9.584, 17.353]]}, "run_times": ["melt and quench of 2 cells with the learned potential PET-MAD, 64 runs (164 atoms): 2,941 to 5,178 s each on 4 vCPUs (AMD EPYC, Intel Xeon).", "r²SCAN relaxation in VASP, 128 runs (164 atoms): 1,108 to 4,688 s each on 16 vCPUs (AMD EPYC, Intel Xeon).", "HSE06 single point in VASP, 4 runs (164 atoms): 1,620 to 2,258 s each on 16 vCPUs (AMD EPYC, Intel Xeon)."]}